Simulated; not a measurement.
{"formula": "RuP4", "space_group": "P-1", "property": "shifts of the vibrations at Γ with pressure", "method": {"name": "harmonic modes at Γ, from force constants by perturbation theory in r²SCAN, in cells with 2% less and more volume, with the shape and atoms relaxed", "program": "The DFT code, with our own scripts for the modes and their slopes", "known_error": "In our tests on 14 insulators without moments, half of 62 measured slopes, all under 10 cm⁻¹ per GPa, were met within 0.4, and nine in ten within 1.1."}, "notes": ["A Grüneisen parameter is −d ln ν/d ln V, and a slope is that times the frequency over the bulk modulus, both at zero pressure and 0 K.", "Polar modes are taken at their transverse frequencies.", "In our tests, two codes' Grüneisen parameters differed by up to 0.15 for lines above 170 cm⁻¹, and mostly by up to 0.4 for those from 90 to 150, and none under 90 was compared.", "The cell's angles change too, so the axes' changes needn't add up to the volume's.", "The remaining notes are on the crystal's structure and ground state.", "The gap in r²SCAN is typically 20 to 30% too narrow, by our tests."], "values": {"highest_mode_slope_cm-1_per_GPa": 4.0, "highest_mode_gruneisen_parameter": 1.19, "least_gruneisen_parameter_of_modes_from_50_cm-1": 0.4, "modes": [{"frequency_cm-1": 184, "symmetry": "Ag", "allowed_in": "Raman", "gruneisen_parameter": 1.09, "slope_cm-1_per_GPa": 1.3, "kinetic_energy_and_motion": "Ru 75%, P 25%"}, {"frequency_cm-1": 184, "symmetry": "Au", "allowed_in": "infrared", "gruneisen_parameter": 1.36, "slope_cm-1_per_GPa": 1.6, "kinetic_energy_and_motion": "Ru 77%, P 23%"}, {"frequency_cm-1": 188, "symmetry": "Ag", "allowed_in": "Raman", "gruneisen_parameter": 0.74, "slope_cm-1_per_GPa": 0.9, "kinetic_energy_and_motion": "Ru 58%, P 42%"}, {"frequency_cm-1": 190, "symmetry": "Au", "allowed_in": "infrared", "gruneisen_parameter": 0.84, "slope_cm-1_per_GPa": 1.0, "kinetic_energy_and_motion": "Ru 62%, P 38%"}, {"frequency_cm-1": 202, "symmetry": "Au", "allowed_in": "infrared", "gruneisen_parameter": 1.5, "slope_cm-1_per_GPa": 1.9, "kinetic_energy_and_motion": "Ru 64%, P 36%"}, {"frequency_cm-1": 214, "symmetry": "Au", "allowed_in": "infrared", "gruneisen_parameter": 1.08, "slope_cm-1_per_GPa": 1.5, "kinetic_energy_and_motion": "P 63%, Ru 37%"}, {"frequency_cm-1": 218, "symmetry": "Ag", "allowed_in": "Raman", "gruneisen_parameter": 1.0, "slope_cm-1_per_GPa": 1.4, "kinetic_energy_and_motion": "Ru 60%, P 40%"}, {"frequency_cm-1": 232, "symmetry": "Au", "allowed_in": "infrared", "gruneisen_parameter": 0.84, "slope_cm-1_per_GPa": 1.2, "kinetic_energy_and_motion": "P 88%"}, {"frequency_cm-1": 236, "symmetry": "Ag", "allowed_in": "Raman", "gruneisen_parameter": 0.51, "slope_cm-1_per_GPa": 0.8, "kinetic_energy_and_motion": "P 69%, Ru 31%"}, {"frequency_cm-1": 236, "symmetry": "Ag", "allowed_in": "Raman", "gruneisen_parameter": 1.06, "slope_cm-1_per_GPa": 1.6, "kinetic_energy_and_motion": "P 83%, Ru 17%"}, {"frequency_cm-1": 243, "symmetry": "Au", "allowed_in": "infrared", "gruneisen_parameter": 0.4, "slope_cm-1_per_GPa": 0.6, "kinetic_energy_and_motion": "P 76%, Ru 24%"}, {"frequency_cm-1": 258, "symmetry": "Au", "allowed_in": "infrared", "gruneisen_parameter": 1.17, "slope_cm-1_per_GPa": 1.9, "kinetic_energy_and_motion": "P 87%"}, {"frequency_cm-1": 259, "symmetry": "Ag", "allowed_in": "Raman", "gruneisen_parameter": 1.09, "slope_cm-1_per_GPa": 1.8, "kinetic_energy_and_motion": "P 83%, Ru 17%"}, {"frequency_cm-1": 265, "symmetry": "Au", "allowed_in": "infrared", "gruneisen_parameter": 1.41, "slope_cm-1_per_GPa": 2.4, "kinetic_energy_and_motion": "P 68%, Ru 32%"}, {"frequency_cm-1": 276, "symmetry": "Ag", "allowed_in": "Raman", "gruneisen_parameter": 1.06, "slope_cm-1_per_GPa": 1.9, "kinetic_energy_and_motion": "P 92%"}, {"frequency_cm-1": 288, "symmetry": "Au", "allowed_in": "infrared", "gruneisen_parameter": 1.78, "slope_cm-1_per_GPa": 3.3, "kinetic_energy_and_motion": "P 52%, Ru 48%"}, {"frequency_cm-1": 291, "symmetry": "Au", "allowed_in": "infrared", "gruneisen_parameter": 0.97, "slope_cm-1_per_GPa": 1.8, "kinetic_energy_and_motion": "P 83%, Ru 17%"}, {"frequency_cm-1": 304, "symmetry": "Au", "allowed_in": "infrared", "gruneisen_parameter": 1.28, "slope_cm-1_per_GPa": 2.5, "kinetic_energy_and_motion": "P 80%, Ru 20%"}, {"frequency_cm-1": 308, "symmetry": "Ag", "allowed_in": "Raman", "gruneisen_parameter": 1.28, "slope_cm-1_per_GPa": 2.5, "kinetic_energy_and_motion": "P 87%"}, {"frequency_cm-1": 320, "symmetry": "Au", "allowed_in": "infrared", "gruneisen_parameter": 1.07, "slope_cm-1_per_GPa": 2.2, "kinetic_energy_and_motion": "P 85%, Ru 15%"}, {"frequency_cm-1": 328, "symmetry": "Ag", "allowed_in": "Raman", "gruneisen_parameter": 1.11, "slope_cm-1_per_GPa": 2.3, "kinetic_energy_and_motion": "P 90%"}, {"frequency_cm-1": 340, "symmetry": "Au", "allowed_in": "infrared", "gruneisen_parameter": 2.03, "slope_cm-1_per_GPa": 4.4, "kinetic_energy_and_motion": "P 82%, Ru 18%"}, {"frequency_cm-1": 340, "symmetry": "Ag", "allowed_in": "Raman", "gruneisen_parameter": 1.55, "slope_cm-1_per_GPa": 3.4, "kinetic_energy_and_motion": "P 99%"}, {"frequency_cm-1": 352, "symmetry": "Au", "allowed_in": "infrared", "gruneisen_parameter": 1.51, "slope_cm-1_per_GPa": 3.4, "kinetic_energy_and_motion": "P 89%"}, {"frequency_cm-1": 366, "symmetry": "Ag", "allowed_in": "Raman", "gruneisen_parameter": 1.18, "slope_cm-1_per_GPa": 2.8, "kinetic_energy_and_motion": "P 95%"}, {"frequency_cm-1": 378, "symmetry": "Au", "allowed_in": "infrared", "gruneisen_parameter": 1.65, "slope_cm-1_per_GPa": 4.0, "kinetic_energy_and_motion": "P 96%; stretches P–P"}, {"frequency_cm-1": 386, "symmetry": "Ag", "allowed_in": "Raman", "gruneisen_parameter": 1.61, "slope_cm-1_per_GPa": 3.9, "kinetic_energy_and_motion": "P 99%"}, {"frequency_cm-1": 394, "symmetry": "Ag", "allowed_in": "Raman", "gruneisen_parameter": 1.38, "slope_cm-1_per_GPa": 3.5, "kinetic_energy_and_motion": "P 100%; stretches P–P"}, {"frequency_cm-1": 410, "symmetry": "Ag", "allowed_in": "Raman", "gruneisen_parameter": 1.68, "slope_cm-1_per_GPa": 4.4, "kinetic_energy_and_motion": "P 99%; stretches P–P"}, {"frequency_cm-1": 415, "symmetry": "Au", "allowed_in": "infrared", "gruneisen_parameter": 1.37, "slope_cm-1_per_GPa": 3.6, "kinetic_energy_and_motion": "P 95%"}, {"frequency_cm-1": 432, "symmetry": "Au", "allowed_in": "infrared", "gruneisen_parameter": 1.36, "slope_cm-1_per_GPa": 3.7, "kinetic_energy_and_motion": "P 98%; stretches P–P"}, {"frequency_cm-1": 454, "symmetry": "Au", "allowed_in": "infrared", "gruneisen_parameter": 1.5, "slope_cm-1_per_GPa": 4.3, "kinetic_energy_and_motion": "P 99%; stretches P–P"}, {"frequency_cm-1": 456, "symmetry": "Ag", "allowed_in": "Raman", "gruneisen_parameter": 1.44, "slope_cm-1_per_GPa": 4.2, "kinetic_energy_and_motion": "P 99%; stretches P–P"}, {"frequency_cm-1": 458, "symmetry": "Au", "allowed_in": "infrared", "gruneisen_parameter": 1.29, "slope_cm-1_per_GPa": 3.8, "kinetic_energy_and_motion": "P 99%; stretches P–P"}, {"frequency_cm-1": 469, "symmetry": "Ag", "allowed_in": "Raman", "gruneisen_parameter": 1.41, "slope_cm-1_per_GPa": 4.2, "kinetic_energy_and_motion": "P 100%; stretches P–P"}, {"frequency_cm-1": 477, "symmetry": "Ag", "allowed_in": "Raman", "gruneisen_parameter": 1.24, "slope_cm-1_per_GPa": 3.8, "kinetic_energy_and_motion": "P 99%; stretches P–P"}, {"frequency_cm-1": 481, "symmetry": "Ag", "allowed_in": "Raman", "gruneisen_parameter": 1.35, "slope_cm-1_per_GPa": 4.1, "kinetic_energy_and_motion": "P 99%; stretches P–P"}, {"frequency_cm-1": 489, "symmetry": "Ag", "allowed_in": "Raman", "gruneisen_parameter": 1.38, "slope_cm-1_per_GPa": 4.3, "kinetic_energy_and_motion": "P 100%; stretches P–P"}, {"frequency_cm-1": 501, "symmetry": "Au", "allowed_in": "infrared", "gruneisen_parameter": 1.24, "slope_cm-1_per_GPa": 4.0, "kinetic_energy_and_motion": "P 99%; stretches P–P"}, {"frequency_cm-1": 518, "symmetry": "Au", "allowed_in": "infrared", "gruneisen_parameter": 1.18, "slope_cm-1_per_GPa": 3.9, "kinetic_energy_and_motion": "P 99%; stretches P–P"}, {"frequency_cm-1": 518, "symmetry": "Ag", "allowed_in": "Raman", "gruneisen_parameter": 1.15, "slope_cm-1_per_GPa": 3.8, "kinetic_energy_and_motion": "P 99%; stretches P–P"}, {"frequency_cm-1": 529, "symmetry": "Ag", "allowed_in": "Raman", "gruneisen_parameter": 1.19, "slope_cm-1_per_GPa": 4.0, "kinetic_energy_and_motion": "P 100%; stretches P–P"}], "bulk_modulus_GPa": 157, "percent_change_of_axes_for_1_percent_of_volume": {"a": 0.34, "b": 0.33, "c": 0.34}}, "structure": {"cell": {"a": 4.732, "b": 7.17, "c": 7.548, "alpha": 111.1, "beta": 90.37, "gamma": 100.52}, "sites": [["Ru", "1a", 0, 0, 0], ["Ru", "2i", 0.0587, 0.6265, 0.3291], ["P", "2i", 0.1787, 0.1616, 0.7849], ["P", "2i", 0.2059, 0.7042, 0.8759], ["P", "2i", 0.273, 0.4272, 0.4508], ["P", "2i", 0.3409, 0.914, 0.5625], ["P", "2i", 0.3912, 0.1691, 0.2316], ["P", "2i", 0.4016, 0.6317, 0.0993]], "relaxed_in": "r²SCAN", "starting_structure": "a measured one from the Crystallography Open Database"}, "ground_state": {"method": "r²SCAN", "program": "dft", "energy_above_hull_meV_per_atom": 0, "magnetic_order": "none"}, "notes_on_the_results": {"notes": ["A separate calculation of its harmonic spectrum, by frozen waves, found no imaginary mode at its own wavevectors."]}, "run_times": {"this_property": ["r²SCAN relaxation in a fixed cell, 9 runs (15 atoms, 180 k-points): from 13 s to 25 s (both of those: 3 steps) on 16 vCPUs, summing to 2.8 min.", "r²SCAN DFPT Γ-point phonons with their ground state, 3 runs (15 atoms, 72 k-points): 34 s to 1.8 min each on 16 vCPUs, summing to 3.8 min.", "Together these used 1.8 vCPU-hours."]}}